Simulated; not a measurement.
{"formula": "Pt2Ag2Au3", "space_group": "C2/m", "property": "plasma frequency and Fermi velocity", "method": {"name": "r²SCAN", "program": "The DFT code and BoltzTraP2 26.3.1", "known_error": "In our tests on 28 metals, its plasma frequencies missed the measured ones by 13% in the median and were mostly too high, most of all in the magnets Fe and FeSn, at 1.7 and 2.6 times the measured."}, "notes": ["BoltzTraP2 interpolated the bands from 1226 irreducible k-points. The sums over the Fermi surface are at 300 K, without spin–orbit coupling. The plasma frequency is Drude's, unscreened. All electrons are taken to have one mean free path λ, which isn't calculated. Correlations that make electrons heavier are left out."], "structure": {"cell": {"a": 9.634, "b": 2.84, "c": 8.607, "beta": 95.96}, "sites": [["Pt", "4i", 0.287, 0, 0.1349], ["Ag", "4i", 0.423, 0, 0.7132], ["Au", "2a", 0, 0, 0], ["Au", "4i", 0.1421, 0, 0.5822]], "relaxed_in": "r²SCAN", "starting_structure": "a calculated one from the Alexandria database"}, "values": {"plasma_frequency_eV": 6.1, "rms_fermi_velocity_1e5_m_per_s": 8.16, "resistivity_times_mean_free_path_1e-16_ohm_m2": 11.2, "lowest_plasma_frequency_eV": 5.35, "highest_plasma_frequency_eV": 7.07, "resistivity_times_mean_free_path_along_best_axis_1e-16_ohm_m2": 8.44, "resistivity_times_mean_free_path_along_worst_axis_1e-16_ohm_m2": 14.3}, "ground_state": {"method": "r²SCAN", "program": "dft", "energy_above_hull_meV_per_atom": 13, "magnetic_order": "none"}, "notes_on_the_results": {"notes": ["The plasma frequency is 7.07 eV along b, 5.75 at 12° from [101] and 5.35 at 19° from [10−1], with a root mean square of 6.10. On their own k-mesh, these sums have 0.36 states per eV and atom at the Fermi level.", "The resistivity times λ is 8.44 × 10⁻¹⁶ Ω m² along b, 12.8 along [101] and 14.3 at 5° from [10−1], with a harmonic mean of 11.2."]}, "run_times": {"this_property": ["r²SCAN single point with band energies, 6 runs (7 atoms, 400 k-points): from 11 s (bands at 208 k-points) to 20 s (bands at 613 k-points) on 16 vCPUs (AMD EPYC), summing to 95 s.", "BoltzTraP2, band interpolation and Boltzmann transport, 3 runs (7 atoms): from 11 s (8 bands, 481 irreducible k-points) to 16 s (8 bands, 1,226 irreducible k-points) on 4 vCPUs (AMD EPYC), summing to 40 s.", "Together these used 28 vCPU-minutes."]}}